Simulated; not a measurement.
{"formula": "MoB2", "space_group": "R-3m", "property": "dilute substitutional solute", "of": {"solute": "O", "on_the_site_of": "B"}, "method": {"name": "r²SCAN supercell, relaxed in a fixed cell and corrected for its strain", "program": "dft", "known_error": "In pure non-magnetic metals, plain r²SCAN missed 22 measured heats of solution by 0.13 eV on average and up to 0.5, 32 changes of volume by 0.6 Å³ and up to 3.8, with transition metals' the worst, and 18 bindings with a vacancy by 0.07 eV and up to 0.2, and all three heats at saturation were 0.3 to 0.7 eV too high; no compound was checked."}, "notes": ["One atom of O took the place of one of B in a supercell of 96 atoms that repeats every 9.8 Å, and the atoms were relaxed in the fixed cell. Each of two unlike sites was calculated.", "An element's sites are numbered in the order in which the structure lists them."], "values": {"replaces": "B", "site": ["B", "6c", 0, 0, 0.1816], "heat_of_solution_from_its_element_eV": 0.95, "chemical_potential_of_the_replaced_atom_for_that_heat_from_its_element_eV": -0.3, "heat_of_solution_at_saturation_eV": 4.99, "change_of_volume_Å3_per_solute_atom": 3.3}, "structure": {"cell": {"a": 3.014, "c": 20.861}, "sites": [["Mo", "6c", 0, 0, 0.0755], ["B", "6c", 0, 0, 0.1816], ["B", "6c", 0, 0, 0.3322]], "relaxed_in": "r²SCAN", "starting_structure": "a calculated one from the Materials Project"}, "ground_state": {"method": "r²SCAN", "program": "dft", "energy_above_hull_meV_per_atom": 0, "magnetic_order": "none"}, "notes_on_the_results": {"notes": ["Its heat of solution on B1 is 0.95 eV, counted from O₂ molecules. That is for the growth of the host that favours the solute most, with a chemical potential, counted from the element at 0 K, of −0.30 eV for B, in equilibrium with solid MoB from the Materials Project. The heat would be 2.81 eV on B2. At saturation the heat on B1 is 4.99 eV, with chemical potentials, counted from the elements at 0 K, of −4.04 eV for O and −0.30 eV for B, in equilibrium with solid MoB from the Materials Project and solid B₂O₃ from the Materials Project. The higher the heat at saturation, the less dissolves there. The other elements' sites weren't calculated, and may be cheaper.", "With the O on B1, relaxing moves the nearest atoms: 3 B by 0.03 Å inwards; 1 Mo by 0.22 Å outwards. The O ends 0.40 Å off the site, and as nearest neighbours has 3 B at 1.73 Å and 1 Mo at 2.03 Å. By the cell's stress and the host's bulk modulus, each atom of O would swell the crystal by 3.3 Å³, or 36% of a mean atom's volume. This state has no moments, and no run started with one on the solute.", "On B2 the O would change the volume by +5.7 Å³, ends 0.83 Å off the site, and has 3 Mo at 1.97 Å and 3 B at 2.10 Å.", "No site between the atoms was calculated. Each cell was relaxed again after the O had been pushed 0.3 Å off its place, so that no symmetry could hold it. That gained no more than 0.02 eV. A lower form may still have been missed. Zero-point motion and the entropy of vibrations are left out."]}, "run_times": {"this_property": ["Choice of a supercell: 3 s on 16 vCPUs (AMD EPYC).", "r²SCAN single point, 7 runs: from 17 s (6 atoms, 2,800 k-points) to 83 s (96 atoms, 175 k-points) on 16 vCPUs, summing to 5.1 min.", "r²SCAN relaxation in a fixed cell, 6 runs (96 atoms, 3×3×3 k-mesh): from 31 s (4 steps) to 2.0 min (8 steps) on 16 vCPUs (AMD EPYC), summing to 7.1 min.", "Together these used 3.3 vCPU-hours.", "Its runs, timed or not, include those on the perfect crystal, but not any shared ones behind its elements' energies and its competing phases."]}}